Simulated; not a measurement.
{"material": "Hf0.5Zr0.5O2 with Ti on 6.25% of the cation sites, as a (111) film at -2% biaxial strain", "wanted": "its permittivity, stiffness and piezoelectric constants", "series": ["Hf0.5Zr0.5O2 with 2 X on cation sites, in a cell of 32 formula units, as a (111) film at -2% strain: the element X changes", "Hf0.5Zr0.5O2 with 2 Ti on cation sites, in a cell of 32 formula units, as a (111) film: the strain changes", "Fluorite oxides with 2 Ti on cation sites, in a cell of 32 formula units, as a (111) film at -2% strain: the host changes", "Hf0.5Zr0.5O2 with n Ti on cation sites, in a cell of 32 formula units, as a (111) film at -2% strain: the number n changes"], "method": "Plane-wave PAW DFT in our DFT code, at 0 K, in a neutral periodic cell of 32 formula units, Hf15Zr15Ti2O64, with a smooth cutoff centred at 570 eV (510 in HSE06). Structures were searched with the learned potential PET-MAD, and relaxed on the forces of r²SCAN+rVV10. The cations are in one fixed quasi-random arrangement. The search for the tetragonal phase leans against forms in which Hf and Zr lose their eighth bond, so such a form can lie lower. The film is a bulk cell with no surfaces, whose plane is held at this strain from the same composition's stress-free polar phase (positive is tensile). It can stretch and shear out of that plane. The other phases are clamped to that plane, each in the lowest of the orientations that fit it best. One that wasn't found may last in an orientation that fits less well. Values in r²SCAN, PBEsol and LDA are each relaxed again in that functional, on its own lattice. Gaps are between the last filled and the first empty level on four k-points that include Γ, after a search for lower electronic states, and HSE06's are on the r²SCAN+rVV10 structures. Optical permittivities and Born charges are by perturbation theory, on k-points that our DFT code refines. The ions' harmonic response, the stiffness and the Berry phases are by finite differences on the k-point (¼, ¼, ¼).", "definitions": "Permittivities are relative and at fixed strain, stiffnesses are at fixed field, and piezoelectric constants are the proper ones. All are those of one domain, with no part from moving walls, hopping defects or a change of phase. Axes 1, 2 and 3 are x, y and z, which lie along or near each cell's a, b and c. In the polar phase a is the long axis, and c points along the polarisation as counted from the fluorite structure. The tetragonal phase has a cell like the fluorite's, and its fourfold axis is that of its largest shift, which is usually a. d33f is along the normal of the film, with the plane across it clamped. A mean is a third of the trace. Stiffnesses are the slopes of the stress in the strained state, and C13 is that of σ3. The effective polar frequency is that at which one vibration with all the Born charges' strength would give the ions' part of the permittivity. The shifts are means along axis 3, for a field or a strain along it, and linearity is tested only there. Coordinations are Hoppe's effective ones.", "known_errors": ["Mean errors of r²SCAN+rVV10 against measurements at room temperature, with marks that were set beforehand: monoclinic and polar fluorites' static permittivity, 17% on 4 values (mark 25%); bulk yttria-stabilised zirconia's static permittivity, 21% on 4 values (mark 20%) and 44% on 1 change with doping, which misses; doped tetragonal and cubic films' static permittivity, 41% on 6 values (mark 25%), which misses; yttria-stabilised zirconia's optical permittivity, 9% on 1 value (mark 10%).", "For HfO2 and its alloys alone, the sizes were off by these amounts: static permittivity −31 to +145% (8 values).", "For ZrO2 and its alloys alone, the sizes were off by these amounts: static permittivity −11 to +27% (6 values); optical permittivity +9% (1 value).", "Laboratories differ by up to about half on these permittivities. Stiffnesses, piezoelectric constants, strained films and uncompensated vacancies weren't checked against measurements.", "Against denser k-meshes, in one or two doped cells, the semilocal permittivities, stiffnesses and e33 moved by 0.2% at most, and the shears' e by under 2%, but the one k-point splits tetragonal HfO2's two equal principal values by up to 6%.", "In 16 polar cells VASP, along our DFT code's patterns of shifts, differed on average by 2.9% in the ions' part of ε33, 3.7% in e33 and 0.6% in C33.", "In 3 doped hafnias, the standard deviation between two or three quasi-random arrangements was 0 to 2% in the monoclinic phase's mean static permittivity, 1 to 5% in the polar one's, 18 to 39% in the tetragonal one's and 7 to 43% in e33.", "In 5 doped zirconias, the standard deviation between two or three quasi-random arrangements was 0 to 1% in the monoclinic phase's mean static permittivity, 1 to 10% in the polar one's, 2 to 7% in the tetragonal one's and 3 to 32% in e33."], "doubts": ["Some of these results are doubtful; see the notes after them."], "phases": {"polar orthorhombic (Pca2₁)": {"mean_static_permittivity": {"r²SCAN+rVV10": 23.2, "r²SCAN": 24.1, "PBEsol": 24.5, "LDA": 23.0}, "static_permittivity_normal_to_the_film": {"r²SCAN+rVV10": 24.8, "r²SCAN": 25.7, "PBEsol": 26.3, "LDA": 24.5}, "static_permittivity_11_22_33": {"r²SCAN+rVV10": [20.4, 24.8, 24.5], "r²SCAN": [21.0, 25.9, 25.4], "PBEsol": [21.7, 26.8, 25.2], "LDA": [20.4, 25.2, 23.6]}, "mean_optical_permittivity": {"r²SCAN+rVV10": 5.04, "r²SCAN": 5.01, "PBEsol": 5.49, "LDA": 5.49}, "e33_C_per_m2": {"r²SCAN+rVV10": -1.98, "r²SCAN": -1.79, "PBEsol": -1.86, "LDA": -2.11}, "e31_C_per_m2": {"r²SCAN+rVV10": -1.5, "r²SCAN": -1.8, "PBEsol": -1.41, "LDA": -1.12}, "e32_C_per_m2": {"r²SCAN+rVV10": -1.92, "r²SCAN": -1.93, "PBEsol": -1.82, "LDA": -1.76}, "e15_C_per_m2": {"r²SCAN+rVV10": -0.24, "r²SCAN": -0.31, "PBEsol": -0.24, "LDA": -0.17}, "e24_C_per_m2": {"r²SCAN+rVV10": 0.78, "r²SCAN": 0.78, "PBEsol": 0.83, "LDA": 0.84}, "d33f_pm_per_V": {"r²SCAN+rVV10": -2.69, "r²SCAN": -3.05, "PBEsol": -2.54, "LDA": -2.23}, "C11_C22_C33_GPa": {"r²SCAN+rVV10": [432, 413, 387], "r²SCAN": [406, 411, 394], "PBEsol": [415, 396, 373], "LDA": [454, 416, 380]}, "C23_C13_C12_GPa": {"r²SCAN+rVV10": [135, 130, 177], "r²SCAN": [134, 121, 162], "PBEsol": [134, 130, 173], "LDA": [142, 148, 196]}, "C44_C55_C66_GPa": {"r²SCAN+rVV10": [94, 101, 141], "r²SCAN": [91, 94, 135], "PBEsol": [87, 95, 134], "LDA": [92, 104, 145]}, "gap_eV": {"r²SCAN+rVV10": 3.47, "r²SCAN": 3.45, "PBEsol": 3.08, "LDA": 3.11, "HSE06": 4.76}, "lattice_constants_A": {"r²SCAN+rVV10": [5.193, 4.983, 5.014], "r²SCAN": [5.21, 4.996, 5.031], "PBEsol": [5.185, 4.979, 5.008], "LDA": [5.139, 4.941, 4.965]}, "what_explains_them_in_r²SCAN+rVV10": {"angles_deg": [88.5, 88.7, 88.7], "volume_per_cation_site_A3": 32.41, "density_g_per_cm3": 8.27, "by_element": {"Ti": {"coordination": 6.2, "bond_A": 2.018, "bader_charge_e": 2.36, "mean_born_charge_e": 5.19, "shift_against_O_pm_per_MV_per_cm": 0.81, "shift_against_O_pm_per_percent_of_strain": -1.11}, "Hf": {"coordination": 6.8, "bond_A": 2.117, "bader_charge_e": 2.72, "mean_born_charge_e": 5.27, "shift_against_O_pm_per_MV_per_cm": 0.74, "shift_against_O_pm_per_percent_of_strain": -1.31}, "Zr": {"coordination": 6.8, "bond_A": 2.128, "bader_charge_e": 2.69, "mean_born_charge_e": 5.36, "shift_against_O_pm_per_MV_per_cm": 0.8, "shift_against_O_pm_per_percent_of_strain": -1.35}, "O": {"coordination": 3.4, "bond_A": 2.113, "bader_charge_e": -1.34, "mean_born_charge_e": -2.65}}, "mean_stress_in_the_plane_GPa": -8.6, "anions'_mean_polar_shift_A": 0.302, "effective_polar_frequency_per_cm": 317, "ions'_part_of_the_permittivity_33": {"linear": 19.6, "between fields of ±1 MV/cm": 19.6}, "with_the_ions_clamped": {"e33_C_per_m2": 0.66, "C33_GPa": 460}, "ions'_part_of_e33_C_per_m2": {"linear": -2.64, "between strains of ±0.5%": -2.65}}}, "tetragonal (P4₂/nmc)": {"orientation": "It has its fourfold axis at about 55° to the film's normal.", "mean_static_permittivity": {"r²SCAN+rVV10": 25.8, "r²SCAN": 26.2, "PBEsol": 26.7, "LDA": 27.1}, "static_permittivity_normal_to_the_film": {"r²SCAN+rVV10": 23.3, "r²SCAN": 22.4, "PBEsol": 24.3, "LDA": 26.4}, "static_permittivity's_principal_values": {"r²SCAN+rVV10": [17.9, 25.4, 34.1], "r²SCAN": [18.0, 24.8, 35.7], "PBEsol": [19.0, 26.6, 34.6], "LDA": [18.9, 27.8, 34.5]}, "mean_optical_permittivity": {"r²SCAN+rVV10": 4.89, "r²SCAN": 4.86, "PBEsol": 5.31, "LDA": 5.36}, "gap_eV": {"r²SCAN+rVV10": 3.72, "r²SCAN": 3.69, "PBEsol": 3.31, "LDA": 3.34, "HSE06": 5.02}, "lattice_constants_A": {"r²SCAN+rVV10": [5.1, 5.242, 5.075], "r²SCAN": [5.115, 5.276, 5.093], "PBEsol": [5.097, 5.243, 5.074], "LDA": [5.049, 5.164, 5.025]}, "share_of_Hf_and_Zr_with_eight_bonds_of_those_that_vacancies_allow": {"r²SCAN+rVV10": 0.13, "r²SCAN": 0.03, "PBEsol": 0.1, "LDA": 0.33}, "what_explains_them_in_r²SCAN+rVV10": {"angles_deg": [85.1, 89.0, 86.9], "volume_per_cation_site_A3": 33.74, "density_g_per_cm3": 7.945, "by_element": {"Ti": {"coordination": 4.2, "bond_A": 1.884, "bader_charge_e": 2.33, "mean_born_charge_e": 5.07, "shift_against_O_pm_per_MV_per_cm": 1.3}, "Hf": {"coordination": 6.4, "bond_A": 2.116, "bader_charge_e": 2.73, "mean_born_charge_e": 5.24, "shift_against_O_pm_per_MV_per_cm": 1.09}, "Zr": {"coordination": 6.6, "bond_A": 2.139, "bader_charge_e": 2.69, "mean_born_charge_e": 5.29, "shift_against_O_pm_per_MV_per_cm": 1.03}, "O": {"coordination": 3.2, "bond_A": 2.113, "bader_charge_e": -1.34, "mean_born_charge_e": -2.63}}, "mean_stress_in_the_plane_GPa": -0.4, "anions'_mean_tetragonal_shift_along_a_b_c_A": [0.01, 0.33, 0.02], "effective_polar_frequency_per_cm": 288, "ions'_part_of_the_permittivity_33": {"linear": 26.6, "between fields of ±1 MV/cm": 26.7}}}, "monoclinic (P2₁/c)": {"orientation": "It has its long axis (when stress-free) at about 55° to the film's normal, its twofold axis at about 55° to the film's normal and the normal within its acute angle.", "mean_static_permittivity": {"r²SCAN+rVV10": 22.4, "r²SCAN": 22.4, "PBEsol": 23.2, "LDA": 23.7}, "static_permittivity_normal_to_the_film": {"r²SCAN+rVV10": 20.7, "r²SCAN": 20.9, "PBEsol": 21.7, "LDA": 22.1}, "static_permittivity's_principal_values": {"r²SCAN+rVV10": [16.2, 22.0, 28.9], "r²SCAN": [16.2, 22.3, 28.7], "PBEsol": [16.9, 22.7, 30.0], "LDA": [16.7, 22.1, 32.2]}, "mean_optical_permittivity": {"r²SCAN+rVV10": 4.81, "r²SCAN": 4.78, "PBEsol": 5.23, "LDA": 5.25}, "gap_eV": {"r²SCAN+rVV10": 3.75, "r²SCAN": 3.73, "PBEsol": 3.31, "LDA": 3.29, "HSE06": 5.05}, "lattice_constants_A": {"r²SCAN+rVV10": [5.027, 5.139, 5.343], "r²SCAN": [5.042, 5.153, 5.364], "PBEsol": [5.025, 5.135, 5.34], "LDA": [4.982, 5.094, 5.285]}, "what_explains_them_in_r²SCAN+rVV10": {"angles_deg": [83.4, 86.9, 88.8], "volume_per_cation_site_A3": 34.22, "density_g_per_cm3": 7.832, "by_element": {"Ti": {"coordination": 5.2, "bond_A": 1.953, "bader_charge_e": 2.36, "mean_born_charge_e": 5.27, "shift_against_O_pm_per_MV_per_cm": 0.67}, "Hf": {"coordination": 6.4, "bond_A": 2.11, "bader_charge_e": 2.72, "mean_born_charge_e": 5.22, "shift_against_O_pm_per_MV_per_cm": 0.44}, "Zr": {"coordination": 6.3, "bond_A": 2.117, "bader_charge_e": 2.69, "mean_born_charge_e": 5.31, "shift_against_O_pm_per_MV_per_cm": 0.48}, "O": {"coordination": 3.2, "bond_A": 2.105, "bader_charge_e": -1.34, "mean_born_charge_e": -2.63}}, "mean_stress_in_the_plane_GPa": -3.3, "effective_polar_frequency_per_cm": 316, "ions'_part_of_the_permittivity_33": {"linear": 12.3, "between fields of ±1 MV/cm": 12.3}}}}, "changes": {"from": "Hf0.5Zr0.5O2 with Ti on 6.25% of the cation sites, as a (111) film at 0% biaxial strain", "the polar phase's static permittivity normal to the film": {"r²SCAN+rVV10": -0.1, "r²SCAN": -0.2, "PBEsol": 0.0, "LDA": 0.0, "methods_agree_on_the_sign": "too close to tell"}, "the polar phase's e33, in C/m²": {"r²SCAN+rVV10": -0.16, "r²SCAN": 0.08, "PBEsol": -0.16, "LDA": -0.39, "methods_agree_on_the_sign": "no"}, "the polar phase's d33 with its plane clamped, in pm/V": {"r²SCAN+rVV10": -0.68, "r²SCAN": -0.34, "PBEsol": -0.84, "LDA": -0.96, "methods_agree_on_the_sign": "yes"}, "the tetragonal phase's static permittivity normal to the film, with its fourfold axis at about 55° to the film's normal": {"r²SCAN+rVV10": -15.8, "r²SCAN": -13.0, "PBEsol": -16.9, "LDA": -10.9, "methods_agree_on_the_sign": "yes", "note": "In at least one method the other case's tetragonal cell is far from its pure phase."}, "the monoclinic phase's static permittivity normal to the film, with its long axis (when stress-free) at about 55° to the film's normal, its twofold axis at about 55° to the film's normal and the normal within its acute angle": {"r²SCAN+rVV10": -1.4, "r²SCAN": -1.5, "PBEsol": -1.1, "LDA": 0.2, "methods_agree_on_the_sign": "too close to tell", "note": "In at least one method the other case's monoclinic cell is far from its pure phase."}}, "r²SCAN+rVV10_structure_of_the_polar_phase": {"cell_A": [[10.384, 0.129, 0.131], [0.108, 9.965, 0.131], [0.108, 0.129, 10.027]], "fractional_positions": {"Ti": "0.9832 0.9964 0.9995; 0.7671 0.4913 0.7488", "Hf": "0.9838 0.9915 0.4998; 0.0170 0.7605 0.2508; 0.9827 0.4927 0.5021; 0.0136 0.2580 0.7509; 0.7340 0.7575 0.5000; 0.7343 0.2625 0.5041; 0.5160 0.7551 0.7483; 0.5167 0.7578 0.2509; 0.4853 0.4915 0.9987; 0.4846 0.4926 0.4999; 0.5182 0.2613 0.7516; 0.2658 0.9876 0.2488; 0.2312 0.7620 0.0020; 0.2330 0.7599 0.5003; 0.2340 0.2564 0.9970", "Zr": "0.0143 0.7592 0.7531; 0.9843 0.4921 0.9974; 0.0164 0.2571 0.2524; 0.7660 0.9887 0.7505; 0.7672 0.9903 0.2470; 0.7362 0.7582 0.0002; 0.7660 0.4891 0.2508; 0.7349 0.2600 0.9983; 0.4856 0.9910 0.9977; 0.4859 0.9920 0.4999; 0.5168 0.2582 0.2522; 0.2639 0.9896 0.7508; 0.2643 0.4901 0.7495; 0.2648 0.4899 0.2476; 0.2333 0.2595 0.5010", "O": "0.8683 0.8528 0.8744; 0.8814 0.8517 0.6225; 0.8694 0.8525 0.3742; 0.8886 0.8567 0.1198; 0.9301 0.5839 0.8103; 0.8116 0.5845 0.5732; 0.9342 0.5881 0.3183; 0.8160 0.5870 0.0685; 0.8642 0.3592 0.8699; 0.8796 0.3531 0.6262; 0.8701 0.3528 0.3768; 0.8834 0.3498 0.1222; 0.9368 0.0855 0.8227; 0.8159 0.0886 0.5683; 0.9360 0.0850 0.3159; 0.8201 0.0834 0.0602; 0.6173 0.8864 0.8716; 0.6332 0.8935 0.6242; 0.6189 0.8938 0.3729; 0.6339 0.8932 0.1236; 0.6878 0.6480 0.8099; 0.5618 0.6639 0.5615; 0.6865 0.6617 0.3174; 0.5645 0.6603 0.0651; 0.6198 0.3960 0.8727; 0.6351 0.4005 0.6292; 0.6189 0.3949 0.3770; 0.6322 0.3957 0.1247; 0.6847 0.1598 0.8174; 0.5645 0.1646 0.5662; 0.6889 0.1625 0.3180; 0.5668 0.1591 0.0667; 0.3677 0.8511 0.8749; 0.3814 0.8503 0.6249; 0.3696 0.8519 0.3752; 0.3819 0.8509 0.1245; 0.4345 0.5848 0.8130; 0.3139 0.5867 0.5652; 0.4361 0.5851 0.3134; 0.3146 0.5871 0.0633; 0.3696 0.3523 0.8759; 0.3829 0.3526 0.6249; 0.3692 0.3544 0.3758; 0.3827 0.3510 0.1228; 0.4361 0.0860 0.8126; 0.3136 0.0849 0.5639; 0.4353 0.0844 0.3124; 0.3145 0.0855 0.0648; 0.1124 0.8997 0.8806; 0.1309 0.8951 0.6263; 0.1187 0.8958 0.3752; 0.1315 0.8966 0.1260; 0.1834 0.6626 0.8203; 0.0641 0.6614 0.5655; 0.1871 0.6638 0.3163; 0.0649 0.6587 0.0695; 0.1161 0.3922 0.8729; 0.1297 0.3958 0.6247; 0.1168 0.3959 0.3740; 0.1328 0.3883 0.1223; 0.1884 0.1658 0.8118; 0.0621 0.1609 0.5669; 0.1868 0.1613 0.3145; 0.0618 0.1491 0.0584"}}, "notes_on_the_results": {"doubts": ["In every method the tetragonal cell has distorted with the cell's own period, and only 3 to 33% of the Hf and Zr that could have eight bonds keep them. That can halve its permittivity.", "In every method the monoclinic cell lies 33 to 38% of the way from the pure phase to the tetragonal phase, so its permittivity can be far from an undistorted one's."]}, "run_times": ["one phase's search with PET-MAD, and its r²SCAN+rVV10 relaxations in our DFT code, 3 runs (96 atoms): 216 to 412 s each on 4 vCPUs (AMD EPYC).", "one phase's search with PET-MAD, and its r²SCAN+rVV10 relaxations in our DFT code, 3 runs (96 atoms): 200 to 458 s each on 8 vCPUs (AMD EPYC).", "one phase's r²SCAN+rVV10 relaxations in our DFT code as a clamped film, with starts and steps from PET-MAD, 3 runs (96 atoms): 333 to 1,015 s each on 8 vCPUs (AMD EPYC 9755, Intel Xeon).", "r²SCAN+rVV10 relaxations and responses to fields and strains, for 3 phases, in our DFT code (96 atoms): 6,008 s on 16 vCPUs (AMD EPYC 9755).", "the phases relaxed again in r²SCAN, in our DFT code, with steps from PET-MAD (96 atoms): 362 s on 8 vCPUs (Intel Xeon).", "r²SCAN relaxations and responses to fields and strains, for 3 phases, in our DFT code (96 atoms): 1,900 s on 16 vCPUs (Intel Xeon).", "the phases relaxed again in PBEsol, in our DFT code, with steps from PET-MAD (96 atoms): 334 s on 8 vCPUs (Intel Xeon).", "PBEsol relaxations and responses to fields and strains, for 3 phases, in our DFT code (96 atoms): 1,651 s on 16 vCPUs (Intel Xeon).", "the phases relaxed again in LDA, in our DFT code, with steps from PET-MAD (96 atoms): 249 s on 8 vCPUs (Intel Xeon).", "LDA relaxations and responses to fields and strains, for 3 phases, in our DFT code (96 atoms): 2,415 s on 16 vCPUs (Intel Xeon).", "HSE06 single points in our DFT code, with a search for lower electronic states (96 atoms): 826 s on 16 vCPUs (AMD EPYC)."]}